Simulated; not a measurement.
{"series": "Ions by the loss of SMe from MMe3(SMe), in the gas", "what_changes": "the central atom, M", "about": "These values are gathered from the members' own records, and the series may have further members that aren't given here. A pair of members is compared in the methods that have both. The methods disagree on it if two put it in opposite orders, each by more than any stated margin, and it's otherwise too close to tell if one is within that margin. Signs are counted likewise. A percentage is null where the mean size is within the margin. Agreement between methods doesn't show that they're right.", "quantities": [{"quantity": "the threshold at 0 K of dissociative attachment, with the electron on what is lost, in eV", "methods_and_checks": ["A threshold is the least energy that an electron has to bring for the parts at rest, with no barrier or resonance calculated, and a negative one means that the step gives out energy. Single points in PySCF, in a triple-zeta basis with diffuse functions (quadruple zeta for CCSD(T)), on ωB97X-D3(BJ) structures, with a shared spin–orbit shift and, unless the value is vertical, zero-point energy. A member may never have been made. Each ion has the lowest form that any start reached. Other isomers weren't searched for, and may lie lower. Thresholds of attachment aren't checked against measurements."], "members": [{"member": "e⁻ + SiMe3(SMe) → SiMe3 + SMe⁻", "ωB97M-V": 2.12, "PBE0-D3(BJ)": 2.04, "r²SCAN-D4": 1.95, "B2GP-PLYP-D3(BJ)": 2.08, "CCSD(T)": 2.07}, {"member": "e⁻ + GeMe3(SMe) → GeMe3 + SMe⁻", "ωB97M-V": 1.57, "PBE0-D3(BJ)": 1.63, "r²SCAN-D4": 1.54, "B2GP-PLYP-D3(BJ)": 1.67, "CCSD(T)": 1.63}, {"member": "e⁻ + SnMe3(SMe) → SnMe3 + SMe⁻", "ωB97M-V": 1.28, "PBE0-D3(BJ)": 1.34, "r²SCAN-D4": 1.23, "B2GP-PLYP-D3(BJ)": 1.37, "CCSD(T)": 1.33}], "agreement": {"margin": 0.05, "all methods": {"on_each_member's_sign": {"agree": 3, "disagree": 0}, "on_each_pair's_order": {"agree": 3, "disagree": 0}}, "PBE0-D3(BJ) against ωB97M-V": {"on_each_member's_sign": {"agree": 3, "disagree": 0}, "on_each_pair's_order": {"agree": 3, "disagree": 0}, "mean_difference": 0.0133, "mean_absolute_difference_as_percent_of_the_mean_size": 4.0, "mean_absolute_difference_in_changes_between_members_as_percent_of_their_mean_size": 16.7}, "r²SCAN-D4 against ωB97M-V": {"on_each_member's_sign": {"agree": 3, "disagree": 0}, "on_each_pair's_order": {"agree": 3, "disagree": 0}, "mean_difference": -0.0833, "mean_absolute_difference_as_percent_of_the_mean_size": 5.0, "mean_absolute_difference_in_changes_between_members_as_percent_of_their_mean_size": 16.7}, "B2GP-PLYP-D3(BJ) against ωB97M-V": {"on_each_member's_sign": {"agree": 3, "disagree": 0}, "on_each_pair's_order": {"agree": 3, "disagree": 0}, "mean_difference": 0.05, "mean_absolute_difference_as_percent_of_the_mean_size": 4.6, "mean_absolute_difference_in_changes_between_members_as_percent_of_their_mean_size": 16.7}, "CCSD(T) against ωB97M-V": {"on_each_member's_sign": {"agree": 3, "disagree": 0}, "on_each_pair's_order": {"agree": 3, "disagree": 0}, "mean_difference": 0.02, "mean_absolute_difference_as_percent_of_the_mean_size": 3.2, "mean_absolute_difference_in_changes_between_members_as_percent_of_their_mean_size": 13.1}}}, {"quantity": "the threshold at 0 K of dissociative ionisation, in eV", "methods_and_checks": ["A threshold is the least energy that an electron has to bring for the parts at rest, with no barrier or resonance calculated, and a negative one means that the step gives out energy. Single points in PySCF, in a triple-zeta basis with diffuse functions (quadruple zeta for CCSD(T)), on ωB97X-D3(BJ) structures, with a shared spin–orbit shift and, unless the value is vertical, zero-point energy. A member may never have been made. Each ion has the lowest form that any start reached. Other isomers weren't searched for, and may lie lower. The check that follows covers only the members that are marked as within it. On 16 measured thresholds of dissociative ionisation (of halomethanes, three hydrides and three carbonyls), ωB97M-V is off by a mean of 0.25 eV (2.1%), which passes the limit of 3% that was set beforehand, as do its trends."], "members": [{"member": "e⁻ + SiMe3(SMe) → SiMe3⁺ + SMe + 2 e⁻", "ωB97M-V": 9.97, "PBE0-D3(BJ)": 9.97, "r²SCAN-D4": 9.94, "B2GP-PLYP-D3(BJ)": 9.97, "CCSD(T)": 10.13}, {"member": "e⁻ + GeMe3(SMe) → GeMe3⁺ + SMe + 2 e⁻", "ωB97M-V": 9.6, "PBE0-D3(BJ)": 9.58, "r²SCAN-D4": 9.6, "B2GP-PLYP-D3(BJ)": 9.65, "CCSD(T)": 9.76}, {"member": "e⁻ + SnMe3(SMe) → SnMe3⁺ + SMe + 2 e⁻", "ωB97M-V": 9.38, "PBE0-D3(BJ)": 9.32, "r²SCAN-D4": 9.33, "B2GP-PLYP-D3(BJ)": 9.39, "CCSD(T)": 9.49}], "agreement": {"margin": 0.05, "all methods": {"on_each_member's_sign": {"agree": 3, "disagree": 0}, "on_each_pair's_order": {"agree": 3, "disagree": 0}}, "PBE0-D3(BJ) against ωB97M-V": {"on_each_member's_sign": {"agree": 3, "disagree": 0}, "on_each_pair's_order": {"agree": 3, "disagree": 0}, "mean_difference": -0.0267, "mean_absolute_difference_as_percent_of_the_mean_size": 0.3, "mean_absolute_difference_in_changes_between_members_as_percent_of_their_mean_size": 10.2}, "r²SCAN-D4 against ωB97M-V": {"on_each_member's_sign": {"agree": 3, "disagree": 0}, "on_each_pair's_order": {"agree": 3, "disagree": 0}, "mean_difference": -0.0267, "mean_absolute_difference_as_percent_of_the_mean_size": 0.3, "mean_absolute_difference_in_changes_between_members_as_percent_of_their_mean_size": 8.5}, "B2GP-PLYP-D3(BJ) against ωB97M-V": {"on_each_member's_sign": {"agree": 3, "disagree": 0}, "on_each_pair's_order": {"agree": 3, "disagree": 0}, "mean_difference": 0.02, "mean_absolute_difference_as_percent_of_the_mean_size": 0.2, "mean_absolute_difference_in_changes_between_members_as_percent_of_their_mean_size": 8.5}, "CCSD(T) against ωB97M-V": {"on_each_member's_sign": {"agree": 3, "disagree": 0}, "on_each_pair's_order": {"agree": 3, "disagree": 0}, "mean_difference": 0.143, "mean_absolute_difference_as_percent_of_the_mean_size": 1.5, "mean_absolute_difference_in_changes_between_members_as_percent_of_their_mean_size": 8.5}}}, {"quantity": "the threshold at 0 K of dissociative attachment, with the electron on what remains, in eV", "methods_and_checks": ["A threshold is the least energy that an electron has to bring for the parts at rest, with no barrier or resonance calculated, and a negative one means that the step gives out energy. Single points in PySCF, in a triple-zeta basis with diffuse functions (quadruple zeta for CCSD(T)), on ωB97X-D3(BJ) structures, with a shared spin–orbit shift and, unless the value is vertical, zero-point energy. A member may never have been made. Each ion has the lowest form that any start reached. Other isomers weren't searched for, and may lie lower. Thresholds of attachment aren't checked against measurements."], "members": [{"member": "e⁻ + SiMe3(SMe) → SiMe3⁻ + SMe", "ωB97M-V": 3.0, "PBE0-D3(BJ)": 3.02, "r²SCAN-D4": 2.96, "B2GP-PLYP-D3(BJ)": 3.04, "CCSD(T)": 2.96}, {"member": "e⁻ + GeMe3(SMe) → GeMe3⁻ + SMe", "ωB97M-V": 2.15, "PBE0-D3(BJ)": 2.22, "r²SCAN-D4": 2.11, "B2GP-PLYP-D3(BJ)": 2.23, "CCSD(T)": 2.18}, {"member": "e⁻ + SnMe3(SMe) → SnMe3⁻ + SMe", "ωB97M-V": 1.52, "PBE0-D3(BJ)": 1.56, "r²SCAN-D4": 1.42, "B2GP-PLYP-D3(BJ)": 1.53, "CCSD(T)": 1.5}], "agreement": {"margin": 0.05, "all methods": {"on_each_member's_sign": {"agree": 3, "disagree": 0}, "on_each_pair's_order": {"agree": 3, "disagree": 0}}, "PBE0-D3(BJ) against ωB97M-V": {"on_each_member's_sign": {"agree": 3, "disagree": 0}, "on_each_pair's_order": {"agree": 3, "disagree": 0}, "mean_difference": 0.0433, "mean_absolute_difference_as_percent_of_the_mean_size": 1.9, "mean_absolute_difference_in_changes_between_members_as_percent_of_their_mean_size": 3.4}, "r²SCAN-D4 against ωB97M-V": {"on_each_member's_sign": {"agree": 3, "disagree": 0}, "on_each_pair's_order": {"agree": 3, "disagree": 0}, "mean_difference": -0.06, "mean_absolute_difference_as_percent_of_the_mean_size": 2.7, "mean_absolute_difference_in_changes_between_members_as_percent_of_their_mean_size": 4.1}, "B2GP-PLYP-D3(BJ) against ωB97M-V": {"on_each_member's_sign": {"agree": 3, "disagree": 0}, "on_each_pair's_order": {"agree": 3, "disagree": 0}, "mean_difference": 0.0433, "mean_absolute_difference_as_percent_of_the_mean_size": 1.9, "mean_absolute_difference_in_changes_between_members_as_percent_of_their_mean_size": 4.7}, "CCSD(T) against ωB97M-V": {"on_each_member's_sign": {"agree": 3, "disagree": 0}, "on_each_pair's_order": {"agree": 3, "disagree": 0}, "mean_difference": -0.01, "mean_absolute_difference_as_percent_of_the_mean_size": 1.3, "mean_absolute_difference_in_changes_between_members_as_percent_of_their_mean_size": 4.7}}}]}